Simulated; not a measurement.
{"formula": "PdS2", "space_group": "P-3m1", "property": "electric field gradients and quadrupole couplings", "method": {"name": "r²SCAN+rVV10", "program": "dft", "known_error": "In our tests on 74 crystals, 83 quadrupole couplings of various elements lay typically 10% from the measured ones, and within 25% four times in five, though small ones can be far off."}, "notes": ["The gradients are for atoms at rest. Vzz is the tensor's principal value of largest size. A coupling is the size of eQVzz/h, for the isotope's tabulated quadrupole moment Q (Stone, IAEA, INDC(NDS)-0833, 2021)."], "caution": "The crystal's structure or ground state is in some doubt; see the notes after the results.", "values": {"sites": {"Pd": {"Vzz_1e21_V_per_m2": null}, "S": {"Vzz_1e21_V_per_m2": -0.71, "asymmetry": 0.0, "Vzz_axis": "along c", "isotope": "33S", "quadrupole_coupling_size_MHz": 1.19, "highest_NQR_line_MHz": 0.597}}}, "structure": {"cell": {"a": 3.557, "c": 4.804}, "sites": [["Pd", "1a", 0, 0, 0], ["S", "2d", "1/3", "2/3", 0.2564]], "relaxed_in": "r²SCAN+rVV10", "starting_structure": "a calculated one from the Open Quantum Materials Database"}, "ground_state": {"method": "r²SCAN+rVV10", "program": "dft", "energy_above_hull_meV_per_atom": 93, "magnetic_order": "none"}, "notes_on_the_results": {"notes": ["In 10²¹ V/m², Vzz comes out as +2.19 (asymmetry 0.00) at Pd. That isn't given as a value, since it's what is left of large parts that cancel, on which our codes have disagreed.", "By Löwdin's projections, S's p orbital along the axis of Vzz holds 1.47 electrons, and the two across it 1.45 each on average. These counts move charge from anions to cations, so they compare only between sites with like neighbours, and to about 0.03 electron. In our tests an imbalance of under 0.2 electron followed the gradient poorly.", "The remaining notes are on the crystal's structure and ground state.", "The crystal lies 93 meV per atom above another structure of this formula, a measured one (COD 2310589) in space group Pbca."]}, "run_times": {"this_property": ["r²SCAN+rVV10 single point with electric field gradients, 2 runs (3 atoms): 6 s (8,619 k-points) and 14 s (22,103 k-points) on 16 vCPUs (Intel Xeon).", "r²SCAN+rVV10 single point (3 atoms, 4,500 k-points): 16 s on 4 vCPUs (Intel Xeon).", "Together these used 6.4 vCPU-minutes."]}}